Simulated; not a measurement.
{"formula": "Ta6RhAu", "space_group": "Pm-3", "property": "Mössbauer parameters", "of": {"nucleus": "197Au"}, "method": {"name": "r²SCAN", "program": "dft", "known_error": "In our tests on ten salts, and no alloy, its splittings missed the measured ones by 0.4 mm/s on average, and by as much where they were small."}, "notes": ["The parameters are for atoms at rest. They are calculated with harder PAW data than usual. Velocities are for the γ ray of 77.3 keV.", "The line was fitted to shifts from −1.47 to +2.45 mm/s, so one outside that range may be further off.", "The values leave out spin–orbit coupling."], "values": {"sites": {"Au": {"isomer_shift_mm_per_s": null, "quadrupole_splitting_mm_per_s": 0}}}, "structure": {"cell": {"a": 5.173}, "sites": [["Ta", "6f", 0.2473, 0, 0.5], ["Rh", "1a", 0, 0, 0], ["Au", "1b", 0.5, 0.5, 0.5]], "relaxed_in": "r²SCAN", "starting_structure": "a calculated one, made by putting other elements into a structure from the Materials Project or the Crystallography Open Database and relaxing it with the learned potential PET-OMat"}, "ground_state": {"method": "r²SCAN", "program": "dft", "energy_above_hull_meV_per_atom": 27, "magnetic_order": "none"}, "notes_on_the_results": {"notes": ["At Au the isomer shift comes out as +4.73 mm/s.", "By Löwdin's projections, Au's d orbitals hold 9.37 electrons. These counts move charge from anions to cations, so they compare only between sites with like neighbours, and to about 0.03 electron.", "The isomer shift is against a source in Pt, from the density at the nucleus by a straight line that is fitted to the measured shifts of 12 sites. It misses those by nearly a fifth of their range, so the shift isn't given as a value."]}, "run_times": {"this_property": ["r²SCAN single point with electric field gradients (8 atoms, 2,662 k-points, 800 eV cutoff): 25 s on 16 vCPUs (AMD EPYC).", "r²SCAN single point with electric field gradients (8 atoms, 1,372 k-points, 800 eV cutoff): 63 s on 4 vCPUs (AMD EPYC).", "r²SCAN single point (8 atoms, 686 k-points): 13 s on 4 vCPUs (AMD EPYC).", "Together these used 12 vCPU-minutes."]}}